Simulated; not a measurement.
{"material": "bilayer TaSe₃", "family": "van der Waals bilayers", "design": {"layer": "TaSe3"}, "joint": "bilayer TaSe₃", "method": "Two layers in vacuum, at 0 K, with their atoms and lattice relaxed in r²SCAN+rVV10 (PAW, 500 eV, and 700 eV for the lattice). They are also pressed up to 1.2 Å closer and relaxed again, and the lower minimum is kept. Stiffnesses are those between the layers' centres of mass, with each plane of atoms free to move as a whole, and that for shear is the mean of two directions. The parted layers keep the joint's lattice. Where a crystal has two unlike gaps that alternate, only one is calculated. Band gaps are found on a k-mesh, where any spin–orbit shift is r²SCAN's, and any shift to HSE06 is interpolated from a mesh that may be coarser. Energies and forces have no spin–orbit coupling or dipole correction. No other stacking, magnetic order or charge-density wave is sought.", "check_against_measurements": {"summary": "Against the shear modes of few-layer graphene, hBN and 18 stacks of chalcogenides, measured by Raman scattering or pump and probe, the mean shear stiffness was 38% off in a change between two of them, and it met the check's bar only without Bi₂Te₃ (Zhao et al., 2014), which had been set aside beforehand. It was too low in every case, and by 26 to 62% in the tellurides, among them MnBi₂Te₄ (Bartram et al., 2022), the only magnet or ternary, and one crystal's softer direction was threefold off (Froehlicher et al., 2017). Against breathing modes the normal stiffness was too low in 17 of 20 crystals, and most of its error is from Bi₂Te₃ and MnBi₂Te₄, whose measurements others contradict. The gap was 0.15 Å wider on average than 26 bulk crystals' (Crystallography Open Database), or 0.08 Å without the four whose outermost atoms are pnictogens. The work of separation missed its bar, and at 0.19 J/m² off in a change did no better than predicting none.", "properties": {"shear stiffness": {"bar": "met", "least_change_taken_as_resolved": "40%"}, "normal stiffness": {"bar": "missed, with an error in a change of 76% on all 20 crystals, against a bar of 28%, and 104% for predicting no change", "least_change_taken_as_resolved": "80%"}, "gap between the layers": {"bar": "missed, with an error in a change of 0.33 Å, against a bar of 0.15, and 0.64 for predicting no change", "least_change_taken_as_resolved": "0.35 Å"}}, "failed": {"work of separation": "an error in a change of 0.19 J/m², against a bar of 0.10 and 0.19 for predicting no change"}}, "start": "The layers began as they lie in a library's structure of the crystal, in space group 11, which a learned potential had relaxed. Their gap began at 1.58 Å. Once relaxed, they were pressed 1.2 Å closer and relaxed again, which led to the same energy, within 0.002 J/m².", "spins": "The calculation has no spin polarisation.", "k_mesh": [15, 5], "values": {"normal_stiffness_GPa_per_nm": 64.2, "breathing_mode_per_cm": 23.6, "breathing_mode_share_of_rigid_motion": 0.99, "shear_stiffness_GPa_per_nm": 16.3, "shear_modes_per_cm": [11.4, 12.3], "gap_between_outermost_nuclei_angstrom": 1.272, "nearest_atoms": "Se–Se", "nearest_distance_angstrom": 3.57, "work_of_separation_J_per_m2": 0.38, "rigid_pull_angstrom_and_J_per_m2": [[-0.3635, 0.066], [-0.1835, 0.0141], [-0.0035, 0.0], [0.1765, 0.0091], [0.3565, 0.0313], [0.5365, 0.0598], [0.7165, 0.0905], [0.8965, 0.1209], [1.0765, 0.1495]], "one_layer_as_it_lies_in_the_joint": {"method": "HSE06 plus r²SCAN's spin–orbit shift", "band_gap_eV": 0}, "bilayer": {"method": "HSE06 plus r²SCAN's spin–orbit shift", "band_gap_eV": 0}}, "structure_before_relaxing": {"lattice_angstrom": [[3.5215, 0.0, 0.0], [0.0, 12.4321, 0.0], [0.0, 0.0, 30.24]], "symbols": ["Ta", "Se", "Se", "Se", "Ta", "Se", "Ta", "Se", "Ta", "Se", "Se", "Se", "Se", "Se", "Se", "Se", "Ta", "Se", "Se", "Se", "Ta", "Se", "Ta", "Se", "Ta", "Se", "Se", "Se", "Se", "Se", "Se", "Se"], "positions_angstrom": [[0.88, 2.521, 9.048], [0.88, 4.76, 10.666], [2.641, 4.096, 7.796], [2.641, 1.605, 7.306], [2.641, 4.271, 12.589], [2.641, 2.032, 10.97], [2.641, 11.612, 11.339], [0.88, 12.21, 9.41], [0.88, 7.612, 10.298], [2.641, 6.738, 8.529], [0.88, 2.697, 13.841], [0.88, 5.187, 14.33], [2.641, 7.014, 12.227], [0.88, 0.054, 13.107], [2.641, 9.468, 9.522], [0.88, 9.756, 12.115], [0.88, 9.314, 17.651], [0.88, 11.552, 19.27], [2.641, 10.888, 16.399], [2.641, 8.397, 15.91], [2.641, 11.063, 21.192], [2.641, 8.825, 19.574], [2.641, 5.972, 19.942], [0.88, 6.57, 18.013], [0.88, 1.972, 18.901], [2.641, 1.098, 17.133], [0.88, 9.489, 22.444], [0.88, 11.98, 22.934], [2.641, 1.375, 20.83], [0.88, 6.846, 21.711], [2.641, 3.828, 18.125], [0.88, 4.117, 20.718]], "layer": [0, 0, 0, 0, 0, 0, 0, 0, 0, 0, 0, 0, 0, 0, 0, 0, 1, 1, 1, 1, 1, 1, 1, 1, 1, 1, 1, 1, 1, 1, 1, 1]}, "structure": {"lattice_angstrom": [[3.5093, 0.0, 0.0], [0.0, 12.18, 0.0], [0.0, 0.0, 29.16]], "symbols": ["Ta", "Se", "Se", "Se", "Ta", "Se", "Ta", "Se", "Ta", "Se", "Se", "Se", "Se", "Se", "Se", "Se", "Ta", "Se", "Se", "Se", "Ta", "Se", "Ta", "Se", "Ta", "Se", "Se", "Se", "Se", "Se", "Se", "Se"], "positions_angstrom": [[0.877, 2.496, 8.685], [0.877, 4.682, 10.347], [2.632, 4.071, 7.465], [2.632, 1.507, 7.034], [2.632, 4.207, 12.281], [2.632, 2.017, 10.622], [2.632, 11.412, 11.03], [0.877, 11.964, 9.107], [0.877, 7.471, 9.955], [2.632, 6.616, 8.181], [0.877, 2.648, 13.513], [0.877, 5.185, 13.946], [2.632, 6.904, 11.861], [0.877, 0.102, 12.796], [2.632, 9.298, 9.208], [0.877, 9.587, 11.807], [0.877, 9.102, 16.882], [0.877, 11.292, 18.541], [2.632, 10.661, 15.651], [2.632, 8.124, 15.218], [2.632, 10.813, 20.479], [2.632, 8.627, 18.817], [2.632, 5.838, 19.209], [0.877, 6.405, 17.303], [0.877, 1.897, 18.133], [2.632, 1.027, 16.368], [0.877, 9.238, 21.699], [0.877, 11.802, 22.129], [2.632, 1.345, 20.057], [0.877, 6.693, 20.982], [2.632, 3.722, 17.357], [0.877, 4.011, 19.955]], "layer": [0, 0, 0, 0, 0, 0, 0, 0, 0, 0, 0, 0, 0, 0, 0, 0, 1, 1, 1, 1, 1, 1, 1, 1, 1, 1, 1, 1, 1, 1, 1, 1]}, "run_times": ["r²SCAN+rVV10 relaxation of the lattice in the DFT code, 2 runs (32 atoms): 723 to 930 s each on 16 vCPUs (AMD EPYC).", "r²SCAN+rVV10 relaxation, 3 runs (16 to 32 atoms): 55 to 261 s each on 16 vCPUs (AMD EPYC, Intel Xeon).", "r²SCAN+rVV10 single points, 28 runs (32 atoms): 235 to 2,888 s each on 16 vCPUs (AMD EPYC, Intel Xeon).", "r²SCAN+rVV10 band edges, 4 runs (16 to 32 atoms): 34 to 76 s each on 16 vCPUs (AMD EPYC, Intel Xeon).", "r²SCAN spin–orbit band edges, 2 runs (16 to 32 atoms): 152 to 424 s each on 60 vCPUs (AMD EPYC).", "HSE06 band edges, 2 runs (16 to 32 atoms): 393 to 4,124 s each on 16 vCPUs (AMD EPYC)."]}